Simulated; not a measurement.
{"formula": "CeNiGe", "space_group": "P6_3/mmc", "property": "magnetic ground state among collinear orders", "method": {"name": "r²SCAN", "program": "dft", "known_error": "On compounds of Ce, Yb and the actinides in our tests, it told rightly whether a magnet has a net moment or is an antiferromagnet in 29 of 41, and gave moments to 30 of 43 that have no magnetic order."}, "notes": ["The moments are spins alone, and a site's is that within a sphere whose radius is about 0.4 of its atom's shortest bond.", "r²SCAN leaves the 4f electron of trivalent Ce at the Fermi level, which can make an insulator a metal. A partly filled 4f shell has several states in r²SCAN, and a calculation can end in one that is up to 0.1 eV per atom above the lowest.", "In our tests on intermetallic compounds and pnictides of trivalent Ce, HSE06 closed so narrow a gap in about half, and widened it in most others. So the gap in r²SCAN can be too wide as well as too narrow, and the crystal may be a metal.", "The moment on Ce is the spin alone, without the orbital moment, which opposes the spin and is usually larger."], "caution": "Some of these results are doubtful; see the notes after them.", "values": {"magnetic_order": "antiferromagnetic", "kind_of_order_is_decided_in_this_method": false, "net_moment_μB_per_formula_unit": 0.0, "site_moments_μB": {"Ce": [0.4, -0.4]}, "list_of_orders": [{"order": "the ground state's order (spins opposed in all of the Ce–Ce pairs at 3.82 Å, 2/3 at 4.17 Å and 2/3 at 7.22 Å)", "energy_meV_per_magnetic_atom": -2.1}, {"order": "spins opposed in all of the Ce–Ce pairs at 3.82 Å, none at 4.17 Å and none at 7.22 Å", "energy_meV_per_magnetic_atom": -1.8}, {"order": "spins opposed in half of the Ce–Ce pairs at 3.82 Å, 2/3 at 4.17 Å and 2/3 at 7.22 Å", "energy_meV_per_magnetic_atom": -1.5}, {"order": "spins opposed in all of the Ce–Ce pairs at 3.82 Å, 2/3 at 4.17 Å and 1/3 at 7.22 Å", "energy_meV_per_magnetic_atom": -1.1}, {"order": "no moments", "energy_meV_per_magnetic_atom": 0}]}, "structure": {"cell": {"a": 4.168, "c": 7.641}, "sites": [["Ce", "2a", 0, 0, 0], ["Ni", "2c", "1/3", "2/3", 0.25], ["Ge", "2d", "1/3", "2/3", 0.75]], "relaxed_in": "r²SCAN", "starting_structure": "a calculated one from the Materials Project"}, "ground_state": {"method": "r²SCAN", "program": "dft", "energy_above_hull_meV_per_atom": 0}, "notes_on_the_results": {"notes": ["By their coarse meshes of k-points, the list's energies can be several meV off.", "The magnetic order is undecided, since the lowest states are too close to rank with confidence. The values are for one of them. Spins are opposed in all of the Ce–Ce pairs at 3.82 Å and in 2/3 at 4.17 Å. The spins form alternating (102) layers, 2.6 Å apart. Only some starts reach its moments, and DFT often gives such a metal moments that the real one lacks, so this one's may not be real.", "This is the lowest state found from ten collinear starts. The list's distances and energies, per Ce, are from rougher runs with fewer k-points, on the structure relaxed from parallel spins. With the full k-points, and relaxed only where that promised a gain, this state lies 2.1 meV per Ce below the state without moments. Relaxing this order promised next to no gain, so its structure is the one to which the parallel start relaxed. The list leaves out further states, from −1.1 up."]}}